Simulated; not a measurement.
{"formula": "Y2CoPt", "space_group": "Amm2", "property": "magnetic moments under pressure", "method": {"name": "r²SCAN, from cells of slightly less and more volume with the shape and atoms relaxed, at 0 K", "program": "dft", "known_error": "In our tests of r²SCAN on three strongly magnetic metals, the net moment's fall with pressure was within 12% of the measured one in two of them, but three times too small in YFe₂, and in 29 crystals whose d ln m/d ln V was 1 or more, another meta-GGA found no magnetic order in half, and typically differed by a factor of two in the rest."}, "notes": ["The values leave out spin–orbit coupling.", "The remaining notes are on the crystal's structure and ground state.", "r²SCAN puts the magnetic metals Cr, Fe and Co too low in energy beside many of their compounds, so one that has been made can seem unstable, most of all where that element is among its competing phases.", "r²SCAN can give a metal moments that are too large, or that the real one lacks, and can choose the wrong order."], "structure": {"cell": {"a": 4.107, "b": 3.907, "c": 10.906}, "sites": [["Y", "2a", 0, 0, 0], ["Y", "2b", 0.5, 0, 0.2845], ["Co", "2a", 0, 0, 0.7116], ["Pt", "2b", 0.5, 0, 0.5659]], "relaxed_in": "r²SCAN", "starting_structure": "a calculated one from the Alexandria database"}, "values": {"log_moment_slope_with_log_volume": 1.11, "hydrostatic_bulk_modulus_GPa": 80.4}, "ground_state": {"method": "r²SCAN", "program": "dft", "energy_above_hull_meV_per_atom": 98, "magnetic_order": "antiferromagnetic"}, "notes_on_the_results": {"notes": ["With 2% less and more volume (steps of 0.02 in ln V), and the shape and atoms relaxed, in the same magnetic order, the pressure changes by +1.65 and −1.56 GPa, which is a bulk modulus of 80.4 GPa. Each 1% of volume changes a by 0.21%, b by 0.36% and c by 0.43%.", "The integral of the spin density's size, which is 0.66 μB per atom, changes by −2.44% when squeezed and by +2.00% when stretched, so d ln m/d ln V is 1.11."]}, "run_times": {"this_property": ["r²SCAN relaxation in a fixed cell, 6 runs (8 atoms, 486 k-points, spin-polarised): from 13 s (1 step) to 86 s (4 steps) on 16 vCPUs, summing to 4.4 min."]}}